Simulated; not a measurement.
{"property": "capture of carriers at a defect's level", "host": "wurtzite GaN", "formula": "GaN", "space_group": "P6_3mc", "defect": "F on a site of N next to P on a site of N", "symbol": "F_N–P_N", "level": "(+2/+1)", "series": ["Capture at the levels of F_N–P_N in wurtzite GaN", "Capture at the (+2/+1) level of F_N in wurtzite GaN, alone and with a neighbouring defect", "Capture at the (+2/+1) level of P_N in wurtzite GaN, alone and with a neighbouring defect"], "method": "Every value is calculated by DFT, and not measured, in our plane-wave PAW DFT code. Each is under its method's name: the screened hybrid HSE06; DD-r²SCAN, which is r²SCAN with a share of 1/ε∞ = 0.184 of unscreened exact exchange; the middle-range hybrid HISS; or plain r²SCAN, whose gap is too narrow. The cell has 156 sites, on r²SCAN's lattice, with one mean-value k-point and smooth cutoffs centred on 510 eV (HSE06 and HISS) and 570 eV (DD-r²SCAN and r²SCAN). Each charge's start came from a search of many sites, shapes and spins in r²SCAN and HSE06, on an earlier build. HSE06 relaxed those starts. To find two states that a downhill path joins, one charge's structure is then given the other charge and relaxed. Each method relaxed both states at those spins, and followed each along the line through the minima, with closed shells kept unpolarised. Lower electronic states were searched for at both minima's structures, and not at the other points. The points take a looser SCF tolerance than the default, which moved a test's energy by under 0.2 meV. Where the carrier leaves its orbital on the defect, the difference of the two curves is extended as a straight line. Levels have Kumagai and Oba's correction (Phys. Rev. B 89, 195205), and count from that method's own band edges. The ions beyond the cell are added, as a second vibration that a point charge displaces, to the relaxation energies, Huang–Rhys factors, light, barriers and cross-sections. Cross-sections follow Alkauskas, Yan and Van de Walle (Phys. Rev. B 90, 075202), on each method's anharmonic curves. All take HSE06's electron–phonon coupling with the bands within 26 meV of the edge, uncorrected for the cell's charge, and a point charge's Sommerfeld factor at HSE06's harmonic mean mass. That analysis is by our own code. There is no spin–orbit coupling, dispersion term, vibrational entropy or narrowing of the gap by vibrations.", "lab_check": {"result": "This kind missed most of the marks that were set before it was compared with measurements. Only its levels passed. The figures are HSE06's, mostly for Si, Ge and GaN, and no gate oxide or silicon nitride was checked.", "levels": "Passed in HSE06 and DD-r²SCAN, and missed in the other two. 55 of 57 were found, and missed by 0.13 eV on average (10% of the gap), and by up to 0.67. DD-r²SCAN's missed by 0.13, HISS's by 0.18 and r²SCAN's by 0.28. Differences within a host missed by 0.14 eV, which is 90% of their mean size, though those over 0.2 eV had the right sign in 93% of pairs. The only three in oxides (Ga₂O₃ and ZnO) were all about 0.4 eV too shallow (34 to 71% of their depth). HSE06's gaps of GaN and AlN are 8% too narrow, and the other hybrids' 5 to 16% too wide. Oxides' gaps may be further off.", "relaxation_energies": "Missed. 20 were too large by 0.17 eV on average (53% of the measured mean), as an offset and not a factor, and the other hybrids' were larger still. In GaN about 0.07 eV of that comes from how the measured ones are defined. Changes within a host were good to 28%, and those over 0.1 eV had the right sign in 96% of pairs. Ten phonon energies were 37% too low, largely as they leave out the ions beyond the cell.", "light": "Missed. All 16 energies were too low, by 0.45 eV on average (17%; DD-r²SCAN's missed by 12% and HISS's by 11%) and by up to 1.3 in ZnO, though changes over 0.2 eV within a host all had the right sign. Ten widths in GaN were within 11% on average, but their order was unreliable.", "cross_sections": "Missed badly. 30 of 44 got a value. The 16 that release under three times their relaxation energy were off by a median factor of 10, and by up to 10⁵. The other 14 were off by a median factor of about 6,000, and by up to 10¹⁰ or more, nearly all too low, as were all 7 at attractive centres.", "barriers": "Missed. The cross-sections' own had a value for only 11, which missed by 0.02 eV on average, or as much as their size. Of the 16 classical barriers on the curves, 8 were under 0.1 eV, and the rest were 0.12 to 2.3 eV. So a high barrier or a small cross-section here doesn't show that the real capture is slow."}, "known_error": "A random sample, of 69 levels of 25 defects, was repeated in HSE06 in a cell about twice as large, at one k-point. In gaps over 2 eV the levels moved by 0.3% of the gap on average, the relaxation energies by 1.5% of their mean and the barriers by 5% of theirs. In narrower gaps those were 1.3%, 7% and 27%, the last mostly in a few cases. Cross-sections typically moved under twofold, but at worst by over 10⁵ (in Ge). By the later, fuller set of those repeats, about one in nine distances between the minima, and one in seven Huang–Rhys factors, moved by 10% or more. Searching 26 crossings in all coordinates changed their barriers by about 20% of their mean, and lowered 5 by over 0.1 eV. In a small cell, VASP's HSE06 repeated 172 sums of the two relaxation energies to 0.3% of their mean in the wider gaps, and to 0.5% in the narrower. In one more it ended in another electronic state, and was 55% higher. A barrier that rests on an extended curve is rough. Searching 61 defects again, with three times the random moves, found a lower state at 7 of their 183 stable charges (4%).", "definitions": "Q is the mass-weighted distance along the straight line from the higher charge's minimum (x = 0) to the lower's (x = 1). A charge's relaxation energy is its energy at the other's structure above its own minimum. Its phonon energy is from the cell's curvature along Q about that minimum, and its Huang–Rhys factor counts the phonons in its relaxation. A barrier on the curves is the least classical energy at which the two states meet, with the carrier at its band's edge. Tunnelling or a crossing off the line can make a real activation energy far lower, and a repulsive centre's field adds to it. Marcus's is (released − λ)²/4λ, for the mean relaxation energy λ, where the two are within twofold. A capture is inverted if it releases more than the final charge's relaxation energy. Light's energies are vertical ones, between the level and that band's edge. They're given where they lie in the gap and both charges keep the carrier on the defect, and don't show that it glows. A width is at half height, for a Gaussian. It takes one vibration along the line for all those in the cell, and so is narrower than they would give wherever soft and stiff ones both take part. A cross-section is for direct capture by many phonons alone, into one final structure, and is the coefficient over √(3kT/m), with the density-of-states mass. It leaves out capture through excited or hydrogen-like states, other vibrations, Auger capture and light, so a real one can be far larger. The carrier is taken to be in its band, though many oxides trap holes by themselves. A host's atom between the sites, with an empty site beside it, has sometimes just swung aside by about 1 Å, with its bonds whole. A small v is a vacancy.", "notes_with_values_in_HSE06_unless_they_name_another_method": ["Some of these results are doubtful; see the notes after them."], "band_gap_eV": {"HSE06": 3.21, "DD-r²SCAN": 3.69, "HISS": 4.06, "r²SCAN": 2.36}, "level_above_valence_band_eV": {"HSE06": 2.52, "DD-r²SCAN": 2.72, "HISS": 3.0, "r²SCAN": 1.91}, "distance_between_the_minima_u½Å": {"HSE06": 4.14, "DD-r²SCAN": 4.19, "HISS": 4.17, "r²SCAN": 4.18}, "longest_move_of_an_atom_Å": {"HSE06": 0.6, "DD-r²SCAN": 0.62, "HISS": 0.64, "r²SCAN": 0.58}, "part_of_each_relaxation_energy_from_ions_beyond_the_cell_eV": 0.14, "states": [{"charge": 2, "net_spin_μB": 0, "structure_in_HSE06": "One F lies on a 4-fold site of N, with 4 Ga at 2.09 to 2.35 Å. One P lies on a 4-fold site of N, with 4 Ga at 2.17 to 2.25 Å. Those two atoms are 3.26 Å apart.", "relaxation_energy_eV": {"HSE06": 1.42, "DD-r²SCAN": 1.49, "HISS": 1.57, "r²SCAN": 1.35}, "phonon_energy_meV": {"HSE06": 25, "DD-r²SCAN": 26, "HISS": 27, "r²SCAN": 25}, "Huang_Rhys_factor": {"HSE06": 52.0, "DD-r²SCAN": 54.0, "HISS": 55.0, "r²SCAN": 50.0}}, {"charge": 1, "net_spin_μB": 1, "structure_in_HSE06": "One F lies 0.59 Å from a 4-fold site of N, with 4 Ga at 1.99 to 2.53 Å. One P lies on a 4-fold site of N, with 4 Ga at 2.22 to 2.25 Å. Those two atoms are 3.30 Å apart.", "relaxation_is_a_rough_one_from_an_extended_curve_in": "HSE06, DD-r²SCAN, HISS and r²SCAN", "relaxation_energy_eV": {"HSE06": 1.19, "DD-r²SCAN": 1.28, "HISS": 1.4, "r²SCAN": 1.06}, "phonon_energy_meV": {"HSE06": 28, "DD-r²SCAN": 29, "HISS": 30, "r²SCAN": 26}, "Huang_Rhys_factor": {"HSE06": 40.0, "DD-r²SCAN": 41.0, "HISS": 44.0, "r²SCAN": 37.0}}], "electron_capture": {"reaction": "F_N–P_N(+2) + e⁻ → F_N–P_N(+1)", "centre": "attractive", "energy_released_eV": {"HSE06": 0.69, "DD-r²SCAN": 0.97, "HISS": 1.05, "r²SCAN": 0.45}, "barrier_rests_on_an_extended_curve_in": "HSE06, DD-r²SCAN, HISS and r²SCAN", "barrier_on_the_curves_eV": {"HSE06": 0.07, "DD-r²SCAN": 0.03, "HISS": 0.03}, "Marcus's_barrier_eV": {"HSE06": 0.07, "DD-r²SCAN": 0.03, "HISS": 0.03, "r²SCAN": 0.12}, "absorbed_light_that_frees_the_carrier_eV": {"HSE06": 2.11, "DD-r²SCAN": 2.45, "HISS": 2.62, "r²SCAN": 1.81}, "doubts_on_the_cross_section": "A value over 2.1e-13 cm² passes what s-wave scattering allows at 300 K, so it only shows that the capture is very fast.", "direct_multiphonon_cross_section_at_300_K_cm²": {"HSE06": 5.3e-13, "DD-r²SCAN": 2.6e-12, "HISS": 2.2e-12, "r²SCAN": 8.5e-14}, "its_range_among_the_hybrids_in_decades": 0.7, "in_HSE06": {"coupling_eV_per_u½Å": 0.16, "coupling_taken_at": "F_N–P_N(+1)", "Sommerfeld_factor_at_300_K": 15.0, "coefficient_at_300_K_cm³_per_s": 1.4e-05, "cross_section_cm²": {"150 K": 3.7e-13, "450 K": 5.5e-13}, "its_activation_energy_near_300_K_eV": 0.01}}, "hole_capture": {"reaction": "F_N–P_N(+1) + h⁺ → F_N–P_N(+2)", "centre": "repulsive", "energy_released_eV": {"HSE06": 2.52, "DD-r²SCAN": 2.72, "HISS": 3.0, "r²SCAN": 1.91}, "barrier_on_the_curves_eV": {"r²SCAN": 0.09}, "Marcus's_barrier_eV": {"HSE06": 0.29, "DD-r²SCAN": 0.32, "HISS": 0.39, "r²SCAN": 0.1}, "emitted_light_eV": {"HSE06": 1.11, "DD-r²SCAN": 1.24, "HISS": 1.44, "r²SCAN": 0.56}, "its_width_at_0_K_eV": {"HSE06": 0.47, "DD-r²SCAN": 0.48, "HISS": 0.5}, "direct_multiphonon_cross_section_at_300_K_cm²": {"HSE06": 6e-21, "DD-r²SCAN": 9.1e-22, "HISS": 8.3e-23, "r²SCAN": 1e-18}, "its_range_among_the_hybrids_in_decades": 1.9, "in_HSE06": {"coupling_eV_per_u½Å": 0.037, "coupling_taken_at": "F_N–P_N(+1)", "Sommerfeld_factor_at_300_K": 0.0056, "coefficient_at_300_K_cm³_per_s": 6e-14, "cross_section_cm²": {"150 K": 1.3e-22, "450 K": 7.1e-20}, "its_activation_energy_near_300_K_eV": 0.16}}, "agreement_between_methods": {"the_level_lies": {"in the gap's upper half": "HSE06, DD-r²SCAN, HISS and r²SCAN"}, "the_lower_barrier_on_the_curves_is": {"the electron's": "HSE06, DD-r²SCAN and HISS", "neither, within 0.05 eV or both too high": "r²SCAN"}, "the_electron's_capture_is": {"not inverted": "HSE06, DD-r²SCAN, HISS and r²SCAN"}, "the_hole's_capture_is": {"inverted": "HSE06, DD-r²SCAN, HISS and r²SCAN"}, "range_of_λ_among_the_hybrids_as_percent_of_its_mean": 13}, "atoms_in_HSE06": {"orbital_that_takes_the_carrier": "By Löwdin's projections at x = 0.4 and one k-point, which can make like atoms differ, it has 27% on Ga2 (mostly p) and 11% on Ga1 (mostly p), and 12% on the half of the atoms that is furthest from the defect.", "bonds_and_near_distances_that_change_most_Å_from_+2_to_+1": ["Ga1–Ga2 3.41 → 2.96", "Ga7–F1 2.350 → 2.010", "Ga2–F1 2.206 → 2.533", "Ga5–F1 2.244 → 1.990", "Ga1–F1 2.093 → 2.288", "Ga2–P1 2.167 → 2.230", "Ga1–N1 1.880 → 1.937"], "columns": "atom | place at x = 0, in Å from the defect's middle | move to x = 1, in Å | moments at x = 0 and 1, in μB | Bader charges likewise", "nearest_atoms": ["F1 | 1.63 0.04 0.05 | 0.12 -0.45 -0.37 | 0.00 0.08 | -0.84 -0.86", "P1 | -1.63 -0.04 -0.05 | 0.13 0.08 0.06 | 0.00 0.03 | -1.10 -1.12", "Ga1 | 3.33 1.05 0.73 | -0.17 0.00 0.00 | 0.00 0.16 | 1.71 1.53", "Ga2 | -0.08 1.19 0.84 | 0.28 0.02 0.02 | 0.00 0.29 | 1.48 1.14", "Ga3 | -1.69 -2.09 0.76 | 0.02 0.04 -0.02 | 0.00 0.00 | 1.54 1.53", "Ga4 | -1.69 0.01 -2.27 | 0.02 0.00 0.06 | 0.00 0.00 | 1.56 1.54", "Ga5 | 1.49 -2.10 0.73 | 0.01 -0.01 -0.03 | 0.00 0.01 | 1.70 1.73", "Ga6 | -3.45 1.03 0.72 | 0.05 -0.01 -0.01 | 0.00 0.01 | 1.53 1.52", "Ga7 | 1.50 0.02 -2.30 | 0.00 -0.04 0.02 | 0.00 0.01 | 1.69 1.74", "N1 | 4.71 0.00 0.00 | -0.07 0.03 0.03 | 0.00 0.00 | -1.68 -1.67", "N2 | 3.11 0.93 2.60 | 0.01 0.00 0.04 | 0.00 0.06 | -1.68 -1.67", "N3 | 3.10 2.78 0.00 | 0.01 0.04 -0.01 | 0.00 0.06 | -1.68 -1.67", "N4 | -0.05 0.96 2.69 | -0.02 0.01 0.05 | 0.00 0.06 | -1.67 -1.67", "N5 | -0.03 2.86 0.00 | -0.02 0.05 0.00 | 0.00 0.06 | -1.67 -1.67"]}, "curves_in_HSE06": {"columns": "x | Q in u½Å | the cell's energy in eV above its own minimum, of F_N–P_N(+2) | of F_N–P_N(+1). Brackets mark a point that the curve leaves out, as one charge's electrons are changing their state there or before it, and a dash one that wasn't obtained.", "points": ["-1.39 | -5.77 | 2.594 | (3.246)", "-1.02 | -4.22 | 1.397 | (2.100)", "-0.67 | -2.77 | 0.601 | (1.342)", "-0.33 | -1.35 | 0.143 | (0.898)", "0.00 | 0.00 | 0.000 | (0.701)", "0.20 | 0.83 | 0.053 | (0.601)", "0.40 | 1.65 | 0.209 | 0.425", "0.60 | 2.48 | 0.467 | 0.217", "0.80 | 3.31 | 0.824 | 0.059", "1.00 | 4.14 | 1.276 | 0.000", "1.31 | 5.43 | 2.163 | 0.163", "1.60 | 6.61 | 3.136 | 0.608", "1.90 | 7.85 | 4.304 | 1.401", "2.22 | 9.17 | (5.652) | 2.604"]}, "host_crystal": {"primitive_cell_Å": ["3.1839 0.0000 0.0000", "-1.5920 2.7574 0.0000", "0.0000 0.0000 5.1846"], "supercell_matrix": [[3, -1, 1], [-2, -3, 2], [1, -2, -2]], "nearest_image_Å": 12.6, "means_over_directions_in_r²SCAN": {"optical_permittivity": 5.43, "static_permittivity": 9.95, "mean_longitudinal_optical_phonon_meV": 91}, "masses_of_one_band_and_valley_in_HSE06": {"electron": {"density_of_states": 0.2, "harmonic_mean": 0.2}, "hole": {"density_of_states": 1.4, "harmonic_mean": 0.51}}}, "notes_on_the_results": {"notes_with_values_in_HSE06_unless_they_name_another_method": ["This F_N–P_N(+2) lies 0.02 eV above the lowest that was found at that charge. The level between the two charges' lowest states is at 2.55 eV from the valence band's edge.", "F_N–P_N(+1) is never the lowest charge (a negative U), by at least 0.27 eV: +2 and 0 are equal at 2.28 eV from the valence band's edge.", "In DD-r²SCAN and HISS an atom moves by over 0.6 Å, so one straight vibration describes the change only roughly."]}, "run_times": ["HSE06 relaxation and search for lower electronic states in our DFT code, 3 runs (156 atoms): 20 to 33 s each on one H100.", "HSE06 in our DFT code: both charges' relaxations, the points of both curves, and the searches for lower electronic states (156 atoms): 202 s on one H100.", "HSE06 relaxation of the perfect supercell, and band edges in the primitive cell, in our DFT code (156 atoms): 16 s on one H200.", "HSE06 electron–phonon couplings with the band edges in our DFT code (156 atoms): 88 s on one H100.", "DD-r²SCAN in our DFT code: both charges' relaxations, the points of both curves, and the searches for lower electronic states (156 atoms): 251 s on one H100.", "DD-r²SCAN relaxation of the perfect supercell, and band edges in the primitive cell, in our DFT code (156 atoms): 23 s on one H200.", "HISS in our DFT code: both charges' relaxations, the points of both curves, and the searches for lower electronic states (156 atoms): 266 s on one H100.", "HISS relaxation of the perfect supercell, and band edges in the primitive cell, in our DFT code (156 atoms): 27 s on one H200.", "r²SCAN in our DFT code: both charges' relaxations, the points of both curves, and the searches for lower electronic states (156 atoms): 903 s on 32 vCPUs (AMD EPYC 9755).", "r²SCAN relaxation of the perfect supercell, and band edges in the primitive cell, in our DFT code (156 atoms): 24 s on 32 vCPUs (AMD EPYC)."]}